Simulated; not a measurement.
{"molecule": "SnF(OH)3", "what": "The cross section and rate for the ionisation of fluorotrihydroxotin by electrons, with its polarisability, in the gas", "formula": "H3FO3Sn", "ligands": {"OH": "hydroxo"}, "about": "Each species is calculated as one molecule in vacuum, in its lowest form found. Molecules are chosen to fill series, and some have never been made.", "series": ["The ions of MF(OH)3, in the gas", "The ions of Sn(OH)3X, in the gas", "The ions of SnFX3, in the gas", "The ions of SnF₄₋ₙ(OH)ₙ, in the gas", "The ions of SnF(OH)ₙ, in the gas"], "method": {"structure": "The lowest form found of the neutral, a singlet, from starts that the learned potential OrbMol-v2 proposed. It was relaxed in ωB97X-D3(BJ), in PySCF.", "cross_section": "The binary-encounter-Bethe (BEB) model of Kim and Rudd (Phys. Rev. A 50, 3954), a formula with no fitted constant, on the binding and kinetic energies of Hartree–Fock orbitals from PySCF 2.15.1. Those are in def2-TZVP. The level with the largest share (96%) of the orbital that ωB97X-D3(BJ)'s ion lacks is moved to ωB97M-V's vertical ionisation energy, as is any that lies above that, and the others keep Hartree–Fock's energies, which are often too deep. The rates depend strongly on those levels, so they're rougher than the peak. It's the total over all the ions that a collision gives, but leaves out excitation followed by autoionisation. Orbitals of like energies are listed together. Atoms beyond Ne have that basis uncontracted, and SBKJC core potentials, after Huo and Kim (Chem. Phys. Lett. 319, 576). Ionisation from those cores is left out.", "on_G₀W₀'s_levels": "The same sum, on ωB97X-D3(BJ)'s orbitals in that basis, with their binding energies from PySCF's G₀W₀ (density-fitted, by analytic continuation), and with no level moved. Each estimates a band of the photoelectron spectrum, without spin–orbit coupling, though beyond about 20 eV a real band often breaks up into satellites. Levels that DFT puts deeper than 40 eV only keep DFT's energies, and are marked so. A level's make-up is Löwdin's, in the free atoms' orbitals.", "dipole_and_polarisability": "ωB97M-V without its VV10 term, in PySCF, with all electrons in x2c-TZVPPall and diffuse functions. The polarisability is the electronic part alone, from the dipole in small static fields."}, "checks_against_measurements": ["On 13 measured peak cross sections of main-group molecules (etchants, CO2 and halides of Si, Ga, Ge and Sn), BEB on Hartree–Fock's levels is off by a mean of 1.54 Å² (20.6%), and it misses the limits that were set beforehand (20% in values, 50% in their differences, and 85% of those with the right sign). Its mean signed error is -9.8%, and its largest is 3.71 Å². Its differences between related molecules are 38% off, and 10 of the 11 that are clearly not zero have the right sign. On those 13, BEB on G₀W₀'s levels is off by 22.7%, and misses the limits too. On 7 more (alcohols, oxides of nitrogen and C2H2), which are too few to judge, the two are off by 12.5% and 20.6%, or 16.1% and 19.5% with a rough value for SiMe4.", "The rates, and the cross sections away from the peak, aren't checked.", "On 240 measured photoelectron bands up to 20 eV, of 50 small closed-shell molecules with no metal (matched in order), G₀W₀ is off by a mean of 0.24 eV (1.6%) and at most 1.0 eV, which passes the limit of 3% that was set beforehand. On 58 measured first bands of closed shells, many with heavy atoms, G₀W₀ is off by a mean of 0.15 eV (1.3%) and at most 0.5 eV, which passes the limit of 3% that was set beforehand. Radicals' aren't checked.", "On 16 measured polarisabilities (of hydrides, halides, three metallocenes and OsO4), ωB97M-V is off by a mean of 0.31 Å³ (3.6%), which passes the limit of 6% that was set beforehand, as do its trends. It had no case like this one, so this counts as unchecked."], "vertical_ionisation_energy_eV": {"ωB97M-V": 12.12, "PBE0-D3(BJ)": 11.62, "r²SCAN-D4": 11.17, "B2GP-PLYP-D3(BJ)": 12.25, "CCSD(T)": 12.27}, "Hartree–Fock_orbitals_[binding_eV,kinetic_eV,electrons]": [[14.0, 60.5, 2, "moved to the ionisation energy"], [14.3, 59.9, 4], [14.8, 58.0, 4], [15.5, 60.3, 2], [17.0, 79.3, 4], [17.9, 65.7, 2], [18.6, 51.3, 4], [20.5, 44.5, 2], [36.2, 71.8, 6], [41.7, 103.8, 2], [560.0, 794.5, 6], [714.6, 1013.5, 2]], "BEB_cross_section_Å²": {"15 eV": 0.232, "20 eV": 1.62, "30 eV": 4.48, "50 eV": 7.35, "70 eV": 8.43, "100 eV": 8.78, "200 eV": 7.67, "500 eV": 4.85, "1000 eV": 3.03}, "its_peak": {"eV": 98, "Å²": 8.78}, "BEB_rate_coefficient_for_Maxwellian_electrons_m³_per_s": {"kT = 2 eV": {"value": 4.4e-17, "with_the_methods'_highest_and_lowest_ionisation_energies": [4.2e-17, 6e-17]}, "kT = 3 eV": {"value": 6e-16, "with_the_methods'_highest_and_lowest_ionisation_energies": [5.8e-16, 7.1e-16]}, "kT = 5 eV": {"value": 5.9e-15, "with_the_methods'_highest_and_lowest_ionisation_energies": [5.8e-15, 6.4e-15]}, "kT = 10 eV": {"value": 4.2e-14, "with_the_methods'_highest_and_lowest_ionisation_energies": [4.2e-14, 4.4e-14]}}, "on_G₀W₀'s_levels": {"G₀W₀_levels_[binding_eV,kinetic_eV,electrons,make-up]": [[12.5, 61.3, 4, "98% O 2p"], [12.8, 61.4, 2, "89% O 2p"], [13.3, 62.8, 4, "80% O 2p"], [14.0, 63.8, 2, "70% O 2p"], [14.9, 76.4, 4, "82% F 2p"], [16.2, 66.9, 2, "55% F 2p, 27% O 2p"], [17.3, 51.9, 4, "72% O 2p"], [19.1, 42.5, 2, "57% O 2p, 22% Sn 5s"], [31.3, 72.3, 6, "74% O 2s"], [35.8, 103.9, 2, "90% F 2s"], [523.4, 793.9, 6, "100% O 1s", "DFT's"], [672.9, 1012.9, 2, "100% F 1s", "DFT's"]], "BEB_cross_section_Å²": {"15 eV": 0.557, "20 eV": 2.47, "30 eV": 5.65, "50 eV": 8.79, "70 eV": 9.89, "100 eV": 10.2, "200 eV": 8.74, "500 eV": 5.47, "1000 eV": 3.41}, "its_peak": {"eV": 94, "Å²": 10.2}, "BEB_rate_coefficient_for_Maxwellian_electrons_m³_per_s": {"kT = 2 eV": 7.7e-17, "kT = 3 eV": 9.5e-16, "kT = 5 eV": 8.4e-15, "kT = 10 eV": 5.5e-14}, "agreement": "Its first level, at 12.43 eV, is 3% above ωB97M-V's vertical ionisation energy. Its peak is 16% above that on Hartree–Fock's levels, and its rate at kT = 3 eV is 60% above theirs."}, "in_ωB97M-V": {"dipole_moment_D": 1.38, "mean_polarisability_Å³": 7.1}, "atoms_in_ωB97X-D3(BJ)_Å": "Sn 0.000 0.000 0.000; F 0.336 -1.522 -1.104; O 1.567 0.375 1.057; H 2.005 1.191 0.795; O -0.338 1.563 -1.087; H -1.207 1.583 -1.497; O -1.534 -0.516 1.057; H -1.722 -1.458 0.999", "run_times": ["ωB97X-D3(BJ) relaxations of a neutral species, with its vibrations, and its single points in four functionals and with spin–orbit coupling, and its ions at that structure, its Hartree–Fock orbitals and its dipole in small fields, in PySCF (8 atoms): 513 s on 4 vCPUs (AMD EPYC).", "ωB97X-D3(BJ) single points of a neutral and its cation, with the neutral's Hartree–Fock orbitals and G0W0 levels, in PySCF (8 atoms): 61 s on 4 vCPUs (Intel Xeon)."]}